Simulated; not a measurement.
{"formula": "CaNiRuP2", "space_group": "I-4m2", "property": "Bader charges", "method": {"name": "r²SCAN, with Bader's analysis of the density", "program": "our DFT code", "known_error": "In our tests on over 100 crystals, our DFT code's and VASP's mean charges of an element differed by 0.01 e in the median, and by about 0.3 e at most, in perchlorates, where our DFT code's match a calculation with all the electrons."}, "notes": ["A Bader charge is not an oxidation state: in a salt it's usually smaller, and in an alloy it also counts how the atoms share the space.", "Our own script averages the atoms' charges, and gives any maximum of the density on a bond between two like atoms of a non-metal or metalloid to those atoms.", "Electrons between the atoms, as in an electride, count as an atom's unless the density has a maximum there."], "caution": "The crystal's structure or ground state is in some doubt; see the notes after the results.", "structure": {"cell": {"a": 3.914, "c": 9.806}, "sites": [["Ca", "2a", 0, 0, 0], ["Ni", "2c", 0, 0.5, 0.25], ["Ru", "2d", 0, 0.5, 0.75], ["P", "4e", 0, 0, 0.3764]], "relaxed_in": "r²SCAN", "starting_structure": "a calculated one from the Open Quantum Materials Database"}, "values": {"mean_charges_e": {"Ca": 1.38, "Ni": 0.08, "Ru": -0.23, "P": -0.62}, "mean_basin_volumes_Å3": {"Ca": 12.1, "Ni": 12.0, "Ru": 16.6, "P": 17.2}}, "ground_state": {"method": "r²SCAN", "program": "our DFT code", "energy_above_hull_meV_per_atom": 86, "magnetic_order": "antiferromagnetic"}, "notes_on_the_results": {"notes": ["The remaining notes are on the crystal's structure and ground state.", "DFT often gives a metal weak moments that the real one lacks, so this one's may not be real."]}, "run_times": {"this_property": ["Our DFT code, r²SCAN single point with Bader charges (10 atoms, 600 k-points, spin-polarised): 36 s on 16 vCPUs (Intel Xeon)."]}}